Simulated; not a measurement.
{"formula": "Ti4Ta2WMo2", "space_group": "P-1", "property": "relaxed structure and formation energy", "method": {"name": "r²SCAN", "program": "dft", "known_error": "On alloys and other crystals with few anions or none in our tests, it missed measured formation enthalpies by 0.05 eV per atom and volumes by 1.5% on average. Its competing phases and elements may have used any of our builds. Put on one zero, their energies agreed within 0.13 meV per atom in nine of ten, but about one magnetic run in fifty ended in another state."}, "notes": ["A learned potential took the relaxation's first steps, and DFT finished it. No distortion of lower symmetry was looked for, except any that an order of spins or orbitals brings, so the crystal may be unstable against one.", "The values with spin–orbit coupling rest on a further run, with no atom moved. All the others leave it out.", "The hull is built from a list of measured and predicted phases of these elements, in the same method. Most of those were relaxed by a learned potential and then loosely by DFT, which in a few left the potential's cell as it was.", "In our tests the cohesive energies of 22 transition metals missed by 0.4 eV per atom on average, and a compound carries its elements' errors in proportion.", "The states at the Fermi level are averaged over about 0.1 eV.", "A label such as Ti1 counts that element's sites, in the structure's order.", "Our list of phases has no other structure of this formula, so none was compared."], "structure": {"cell": {"a": 5.313, "b": 5.312, "c": 5.321, "alpha": 93.69, "beta": 93.84, "gamma": 93.47}, "sites": [["Ti", "2i", 0.2397, 0.5649, 0.9066], ["Ti", "2i", 0.435, 0.094, 0.7629], ["Ta", "2i", 0.0987, 0.7634, 0.4339], ["W", "1a", 0, 0, 0], ["Mo", "2i", 0.3293, 0.3321, 0.3326]], "relaxed_in": "r²SCAN", "before_relaxation": {"source": "a calculated one from the Alexandria database", "space_group": "P-1", "cell": {"a": 5.32, "b": 5.334, "c": 5.338, "alpha": 93.9, "beta": 93.94, "gamma": 93.67}, "sites": [["Ti", "2i", 0.2386, 0.565, 0.906], ["Ti", "2i", 0.4354, 0.0943, 0.7642], ["Ta", "2i", 0.1001, 0.7637, 0.4348], ["W", "1a", 0, 0, 0], ["Mo", "2i", 0.3303, 0.3316, 0.3322]]}}, "values": {"formation_energy_eV_per_atom": -0.06, "energy_above_hull_meV_per_atom": 43, "cohesive_energy_eV_per_atom": 6.05, "band_gap_eV": 0.0, "states_at_fermi_level_per_eV_per_atom": 0.94, "unenhanced_sommerfeld_coefficient_mJ_per_K2_per_mol_of_atoms": 2.21, "density_g_per_cm3": 10.34, "volume_Å3_per_atom": 16.58, "magnetic_order": "none", "formation_energy_with_spin_orbit_eV_per_atom": -0.059, "band_gap_with_spin_orbit_eV": 0.0, "states_at_fermi_level_with_spin_orbit_per_eV_per_atom": 0.94, "dimensions_of_bonding": 3, "is_polar": false, "nearest_neighbours_Å": {"Ti–Mo": 2.68, "Ta–Mo": 2.7, "Ta–W": 2.73}, "neighbours": {"Ti1": "4 Mo (2 at 2.68 to 2.74 and 2 at 3.29 to 3.30 Å), 2 W at 2.74 and 3.27 Å, 5 Ti at 2.84 to 3.10 Å and 3 Ta (1 at 2.86, 1 at 2.89 and 1 at 3.09 Å)", "Ti2": "4 Mo (1 at 2.69, 1 at 2.73 and 2 at 3.31 Å), 2 W at 2.74 and 3.26 Å, 5 Ti at 2.83 to 3.10 Å and 3 Ta (1 at 2.83, 1 at 2.85 and 1 at 3.11 Å)", "Ta": "4 Mo (2 at 2.70, 1 at 3.28 and 1 at 3.29 Å), 2 W at 2.73 and 3.28 Å, 6 Ti at 2.83 to 3.11 Å and 2 Ta at 2.85 and 3.07 Å", "W": "4 Ta (2 at 2.73 and 2 at 3.28 Å), 8 Ti (4 at 2.74, 2 at 3.26 and 2 at 3.27 Å) and 2 Mo at 2.85 Å", "Mo": "8 Ti (4 at 2.68 to 2.74 and 4 at 3.29 to 3.31 Å), 4 Ta (2 at 2.70, 1 at 3.28 and 1 at 3.29 Å), 1 W at 2.85 Å and 1 Mo at 2.90 Å"}, "lowest_mixture_of_other_formulas": [{"formula": "Ta3W2Mo3", "space_group": "Immm", "share_of_atoms": 0.444, "formation_energy_eV_per_atom": -0.181, "structure_is_by_analogy": true}, {"formula": "Ti", "share_of_atoms": 0.444}, {"formula": "TaMo", "space_group": "Pm-3m", "share_of_atoms": 0.111, "formation_energy_eV_per_atom": -0.199, "structure_is_from": "OQMD"}], "energy_above_that_mixture_meV_per_atom": 43}, "notes_on_the_results": {"notes": ["The formation energy is relative to ω-Ti (lower in r²SCAN than its usual form), bcc Ta, bcc W and bcc Mo.", "No lower state came from starting with parallel or opposed spins."]}, "run_times": {"relaxation_and_ground_state": ["The learned potential PET-MAD, first guess at the structure, which DFT may not use (9 atoms): 12 s on 4 vCPUs (AMD EPYC).", "r²SCAN single point, 2 runs (9 atoms): 25 s (224 k-points, light settings) and 27 s (72 k-points, spin-polarised) on 4 vCPUs (AMD EPYC).", "r²SCAN single point, 17 runs: from 11 s (9 atoms, 224 k-points, spin-polarised, light settings) to 31 s (18 atoms, 112 k-points, spin-polarised, light settings) on 16 vCPUs (AMD EPYC), summing to 4.9 min.", "r²SCAN relaxation (9 atoms, 250 k-points, 6 steps): 17 s on 16 vCPUs (AMD EPYC).", "r²SCAN single point with band energies (9 atoms, 320 k-points, bands at 778 k-points): 25 s on 16 vCPUs (AMD EPYC).", "r²SCAN single point with density of states (9 atoms, 126 k-points, 1,008-point k-mesh for the density of states): 11 s on 16 vCPUs (AMD EPYC).", "r²SCAN+SOC single point with density of states (9 atoms, 126 k-points, 1,008-point k-mesh for the density of states): 66 s on 16 vCPUs (AMD EPYC).", "Together these used 1.9 vCPU-hours."]}}